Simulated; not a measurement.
{"material": "amorphous B₀.₇La₀.₃O₁.₀₉N₀.₂₇ on GaN", "family": "amorphous insulators on GaN and silicon carbide", "design": {"channel": "GaN", "host": "B", "guest": "La", "share": 0.3, "nitrogen": 0.2}, "what": "one periodic stack of amorphous B₀.₇La₀.₃O₁.₀₉N₀.₂₇ and GaN(0001), with two interfaces", "formula": "Ga120La16B38H18N136O66", "method": "Quenched from the melt with the learned potential PET-MAD, and partly relaxed in r²SCAN with the channel's inner planes held. The barriers use this stack's line-up, HSE06 edges for the channel, and dielectric-dependent PBE0 edges for the vibrating glass. The channel is two mirrored halves, whose backs are capped with hydrogen and face each other across a gap.", "check_against_measurements": {"summary": "Barriers for holes were compared with 18 photoemission values from three groups, mostly of simple oxides on GaN. A change of insulator within one group's values was 0.63 eV off, against 1.03 eV for predicting no change, but among the metal oxides alone it was hardly better than predicting no change. Barriers for electrons failed the same check (1.6 eV off, no better than no change), and oxynitrides, the interface's own dipole and the other properties are unchecked.", "properties": {"barrier for holes": {"bar": "missed, with an error in a change of 0.63 eV, where 0.5 was allowed and predicting no change gives 1.03", "least_change_taken_as_resolved": "0.65 eV"}}, "failed": {"barrier for electrons": "an error in a change of 1.63 eV, against a bar of 0.50 and 1.60 for predicting no change"}}, "caveats": ["The hybrid's gaps of these glasses can miss those of real films by about 2 eV either way. Silica's is 9.9 eV against a measured 8.9 (Afanas'ev and Stesmans, 2000), and MgO's barriers on GaN are 2.3 eV for holes and 0.1 for electrons, against a measured 1.2 and 2.8 (Supardan and colleagues, 2019)."], "caution": "Some of these results are doubtful; see the notes after them.", "quench_ps": 13.8, "barriers_ev": {"electrons": 3.281, "holes": -0.073}, "r2scan_gap_at_one_k_point_ev": 0.676, "largest_force_left_ev_angstrom": 0.252, "structure_from_learned_potential": {"lattice_angstrom": [[9.567, 5.524, 0.0], [-9.567, 5.524, 0.0], [0.0, 0.0, 47.136]], "sites_fractional": [["Ga", 0.0036, 0.5025, 0.5937], ["Ga", 0.1634, 0.8345, 0.5948], ["Ga", 0.997, 0.9977, 0.5891], ["Ga", 0.1596, 0.3252, 0.5941], ["Ga", 0.3266, 0.6563, 0.5979], ["Ga", 0.3274, 0.1607, 0.5945], ["Ga", 0.4976, 0.4886, 0.5949], ["Ga", 0.6674, 0.8313, 0.5951], ["Ga", 0.4984, 0.9974, 0.5973], ["Ga", 0.6694, 0.3367, 0.5979], ["Ga", 0.8319, 0.6686, 0.5925], ["Ga", 0.832, 0.1626, 0.5951], ["N", 0.1703, 0.6707, 0.5818], ["N", 0.3341, 0.9972, 0.5821], ["N", 0.1653, 0.1649, 0.5793], ["N", 0.3305, 0.4929, 0.5828], ["N", 0.4963, 0.8274, 0.5846], ["N", 0.4981, 0.3235, 0.5813], ["N", 0.6599, 0.6602, 0.5815], ["N", 0.8288, 0.9973, 0.5794], ["N", 0.6659, 0.1659, 0.5839], ["N", 0.8352, 0.5015, 0.5819], ["N", 0.9986, 0.8312, 0.5789], ["N", 0.997, 0.3325, 0.5815], ["Ga", 0.1679, 0.6678, 0.5403], ["Ga", 0.3338, 0.9998, 0.5404], ["Ga", 0.1677, 0.1674, 0.5387], ["Ga", 0.3333, 0.4994, 0.5406], ["Ga", 0.4991, 0.8325, 0.5413], ["Ga", 0.5001, 0.3317, 0.5402], ["Ga", 0.6653, 0.6658, 0.5399], ["Ga", 0.832, 0.9998, 0.5388], ["Ga", 0.6663, 0.1669, 0.5412], ["Ga", 0.8331, 0.4994, 0.5401], ["Ga", 0.0004, 0.8326, 0.5384], ["Ga", 0.9995, 0.333, 0.5399], ["N", 0.0, 0.5, 0.5266], ["N", 0.1667, 0.8333, 0.5266], ["N", 0.0, 0.0, 0.5266], ["N", 0.1667, 0.3333, 0.5266], ["N", 0.3333, 0.6667, 0.5266], ["N", 0.3333, 0.1667, 0.5266], ["N", 0.5, 0.5, 0.5266], ["N", 0.6667, 0.8333, 0.5266], ["N", 0.5, 0.0, 0.5266], ["N", 0.6667, 0.3333, 0.5266], ["N", 0.8333, 0.6667, 0.5266], ["N", 0.8333, 0.1667, 0.5266], ["Ga", 0.0, 0.5, 0.485], ["Ga", 0.1667, 0.8333, 0.485], ["Ga", 0.0, 0.0, 0.485], ["Ga", 0.1667, 0.3333, 0.485], ["Ga", 0.3333, 0.6667, 0.485], ["Ga", 0.3333, 0.1667, 0.485], ["Ga", 0.5, 0.5, 0.485], ["Ga", 0.6667, 0.8333, 0.485], ["Ga", 0.5, 0.0, 0.485], ["Ga", 0.6667, 0.3333, 0.485], ["Ga", 0.8333, 0.6667, 0.485], ["Ga", 0.8333, 0.1667, 0.485], ["N", 0.1667, 0.6667, 0.4715], ["N", 0.3333, 1.0, 0.4715], ["N", 0.1667, 0.1667, 0.4715], ["N", 0.3333, 0.5, 0.4715], ["N", 0.5, 0.8333, 0.4715], ["N", 0.5, 0.3333, 0.4715], ["N", 0.6667, 0.6667, 0.4715], ["N", 0.8333, 1.0, 0.4715], ["N", 0.6667, 0.1667, 0.4715], ["N", 0.8333, 0.5, 0.4715], ["N", 0.0, 0.8333, 0.4715], ["N", 1.0, 0.3333, 0.4715], ["Ga", 0.1667, 0.6667, 0.4299], ["Ga", 0.3333, 1.0, 0.4299], ["Ga", 0.1667, 0.1667, 0.4299], ["Ga", 0.3333, 0.5, 0.4299], ["Ga", 0.5, 0.8333, 0.4299], ["Ga", 0.5, 0.3333, 0.4299], ["Ga", 0.6667, 0.6667, 0.4299], ["Ga", 0.8333, 1.0, 0.4299], ["Ga", 0.6667, 0.1667, 0.4299], ["Ga", 0.8333, 0.5, 0.4299], ["Ga", 0.0, 0.8333, 0.4299], ["Ga", 1.0, 0.3333, 0.4299], ["N", 0.0, 0.5, 0.4164], ["N", 0.1667, 0.8333, 0.4164], ["N", 0.0, 0.0, 0.4164], ["N", 0.1667, 0.3333, 0.4164], ["N", 0.3333, 0.6667, 0.4164], ["N", 0.3333, 0.1667, 0.4164], ["N", 0.5, 0.5, 0.4164], ["N", 0.6667, 0.8333, 0.4164], ["N", 0.5, 0.0, 0.4164], ["N", 0.6667, 0.3333, 0.4164], ["N", 0.8333, 0.6667, 0.4164], ["N", 0.8333, 0.1667, 0.4164], ["Ga", 0.0, 0.5, 0.3748], ["Ga", 0.1667, 0.8333, 0.3748], ["Ga", 0.0, 0.0, 0.3748], ["Ga", 0.1667, 0.3333, 0.3748], ["Ga", 0.3333, 0.6667, 0.3748], ["Ga", 0.3333, 0.1667, 0.3748], ["Ga", 0.5, 0.5, 0.3748], ["Ga", 0.6667, 0.8333, 0.3748], ["Ga", 0.5, 0.0, 0.3748], ["Ga", 0.6667, 0.3333, 0.3748], ["Ga", 0.8333, 0.6667, 0.3748], ["Ga", 0.8333, 0.1667, 0.3748], ["N", 0.1667, 0.6667, 0.3613], ["N", 0.3333, 1.0, 0.3613], ["N", 0.1667, 0.1667, 0.3613], ["N", 0.3333, 0.5, 0.3613], ["N", 0.5, 0.8333, 0.3613], ["N", 0.5, 0.3333, 0.3613], ["N", 0.6667, 0.6667, 0.3613], ["N", 0.8333, 1.0, 0.3613], ["N", 0.6667, 0.1667, 0.3613], ["N", 0.8333, 0.5, 0.3613], ["N", 0.0, 0.8333, 0.3613], ["N", 1.0, 0.3333, 0.3613], ["H", 0.3333, 1.0, 0.3396], ["H", 0.1667, 0.1667, 0.3396], ["H", 0.3333, 0.5, 0.3396], ["H", 0.5, 0.8333, 0.3396], ["H", 0.6667, 0.6667, 0.3396], ["H", 0.6667, 0.1667, 0.3396], ["H", 0.8333, 0.5, 0.3396], ["H", 0.0, 0.8333, 0.3396], ["H", 1.0, 0.3333, 0.3396], ["Ga", 0.9992, 0.4938, 0.9983], ["Ga", 0.1632, 0.8306, 0.0074], ["Ga", 0.9865, 0.9871, 0.9973], ["Ga", 0.1685, 0.3339, 0.0002], ["Ga", 0.337, 0.6672, 0.0022], ["Ga", 0.3296, 0.1662, 0.0074], ["Ga", 0.4961, 0.4988, 0.0028], ["Ga", 0.6616, 0.8313, 0.0019], ["Ga", 0.4994, 0.9986, 0.0008], ["Ga", 0.665, 0.3301, 0.9992], ["Ga", 0.8288, 0.6606, 0.9979], ["Ga", 0.8376, 0.1718, 0.9983], ["N", 0.1653, 0.6639, 0.0128], ["N", 0.3308, 0.9991, 0.0146], ["N", 0.157, 0.1572, 0.0122], ["N", 0.3306, 0.4991, 0.0155], ["N", 0.4971, 0.8353, 0.0156], ["N", 0.4994, 0.3305, 0.0144], ["N", 0.664, 0.6649, 0.0142], ["N", 0.8306, 0.0011, 0.0127], ["N", 0.6661, 0.1652, 0.0127], ["N", 0.8325, 0.4957, 0.0124], ["N", 0.9959, 0.8293, 0.0137], ["N", 0.0029, 0.332, 0.0141], ["Ga", 0.166, 0.6638, 0.0557], ["Ga", 0.3346, 0.9998, 0.057], ["Ga", 0.1628, 0.1653, 0.0553], ["Ga", 0.3328, 0.4996, 0.0561], ["Ga", 0.5002, 0.8337, 0.0562], ["Ga", 0.5023, 0.3347, 0.0563], ["Ga", 0.667, 0.667, 0.0553], ["Ga", 0.8331, 0.0011, 0.0545], ["Ga", 0.6677, 0.1669, 0.0546], ["Ga", 0.8337, 0.4999, 0.0543], ["Ga", 0.9971, 0.833, 0.0556], ["Ga", 0.9999, 0.3329, 0.055], ["N", 0.0, 0.5, 0.0687], ["N", 0.1667, 0.8333, 0.0687], ["N", 0.0, 0.0, 0.0687], ["N", 0.1667, 0.3333, 0.0687], ["N", 0.3333, 0.6667, 0.0687], ["N", 0.3333, 0.1667, 0.0687], ["N", 0.5, 0.5, 0.0687], ["N", 0.6667, 0.8333, 0.0687], ["N", 0.5, 0.0, 0.0687], ["N", 0.6667, 0.3333, 0.0687], ["N", 0.8333, 0.6667, 0.0687], ["N", 0.8333, 0.1667, 0.0687], ["Ga", 0.0, 0.5, 0.1102], ["Ga", 0.1667, 0.8333, 0.1102], ["Ga", 0.0, 0.0, 0.1102], ["Ga", 0.1667, 0.3333, 0.1102], ["Ga", 0.3333, 0.6667, 0.1102], ["Ga", 0.3333, 0.1667, 0.1102], ["Ga", 0.5, 0.5, 0.1102], ["Ga", 0.6667, 0.8333, 0.1102], ["Ga", 0.5, 0.0, 0.1102], ["Ga", 0.6667, 0.3333, 0.1102], ["Ga", 0.8333, 0.6667, 0.1102], ["Ga", 0.8333, 0.1667, 0.1102], ["N", 0.1667, 0.6667, 0.1238], ["N", 0.3333, 1.0, 0.1238], ["N", 0.1667, 0.1667, 0.1238], ["N", 0.3333, 0.5, 0.1238], ["N", 0.5, 0.8333, 0.1238], ["N", 0.5, 0.3333, 0.1238], ["N", 0.6667, 0.6667, 0.1238], ["N", 0.8333, 1.0, 0.1238], ["N", 0.6667, 0.1667, 0.1238], ["N", 0.8333, 0.5, 0.1238], ["N", 0.0, 0.8333, 0.1238], ["N", 1.0, 0.3333, 0.1238], ["Ga", 0.1667, 0.6667, 0.1653], ["Ga", 0.3333, 1.0, 0.1653], ["Ga", 0.1667, 0.1667, 0.1653], ["Ga", 0.3333, 0.5, 0.1653], ["Ga", 0.5, 0.8333, 0.1653], ["Ga", 0.5, 0.3333, 0.1653], ["Ga", 0.6667, 0.6667, 0.1653], ["Ga", 0.8333, 1.0, 0.1653], ["Ga", 0.6667, 0.1667, 0.1653], ["Ga", 0.8333, 0.5, 0.1653], ["Ga", 0.0, 0.8333, 0.1653], ["Ga", 1.0, 0.3333, 0.1653], ["N", 0.0, 0.5, 0.1789], ["N", 0.1667, 0.8333, 0.1789], ["N", 0.0, 0.0, 0.1789], ["N", 0.1667, 0.3333, 0.1789], ["N", 0.3333, 0.6667, 0.1789], ["N", 0.3333, 0.1667, 0.1789], ["N", 0.5, 0.5, 0.1789], ["N", 0.6667, 0.8333, 0.1789], ["N", 0.5, 0.0, 0.1789], ["N", 0.6667, 0.3333, 0.1789], ["N", 0.8333, 0.6667, 0.1789], ["N", 0.8333, 0.1667, 0.1789], ["Ga", 0.0, 0.5, 0.2204], ["Ga", 0.1667, 0.8333, 0.2204], ["Ga", 0.0, 0.0, 0.2204], ["Ga", 0.1667, 0.3333, 0.2204], ["Ga", 0.3333, 0.6667, 0.2204], ["Ga", 0.3333, 0.1667, 0.2204], ["Ga", 0.5, 0.5, 0.2204], ["Ga", 0.6667, 0.8333, 0.2204], ["Ga", 0.5, 0.0, 0.2204], ["Ga", 0.6667, 0.3333, 0.2204], ["Ga", 0.8333, 0.6667, 0.2204], ["Ga", 0.8333, 0.1667, 0.2204], ["N", 0.1667, 0.6667, 0.234], ["N", 0.3333, 1.0, 0.234], ["N", 0.1667, 0.1667, 0.234], ["N", 0.3333, 0.5, 0.234], ["N", 0.5, 0.8333, 0.234], ["N", 0.5, 0.3333, 0.234], ["N", 0.6667, 0.6667, 0.234], ["N", 0.8333, 1.0, 0.234], ["N", 0.6667, 0.1667, 0.234], ["N", 0.8333, 0.5, 0.234], ["N", 0.0, 0.8333, 0.234], ["N", 1.0, 0.3333, 0.234], ["H", 0.3333, 1.0, 0.2556], ["H", 0.1667, 0.1667, 0.2556], ["H", 0.3333, 0.5, 0.2556], ["H", 0.5, 0.8333, 0.2556], ["H", 0.6667, 0.6667, 0.2556], ["H", 0.6667, 0.1667, 0.2556], ["H", 0.8333, 0.5, 0.2556], ["H", 0.0, 0.8333, 0.2556], ["H", 1.0, 0.3333, 0.2556], ["O", 0.8536, 0.7294, 0.6312], ["N", 0.8124, 0.6695, 0.9596], ["B", 0.3445, 0.6205, 0.8062], ["B", 0.2499, 0.4299, 0.719], ["La", 0.3259, 0.3313, 0.8724], ["La", 0.7631, 0.5467, 0.7982], ["La", 0.6251, 0.2, 0.6776], ["O", 0.0075, 0.8033, 0.6942], ["B", 0.6109, 0.5078, 0.8529], ["O", 0.0199, 0.5427, 0.8956], ["La", 0.2266, 0.1426, 0.7408], ["La", 0.9508, 0.1298, 0.8444], ["O", 0.932, 0.9373, 0.9598], ["O", 0.8008, 0.8025, 0.9205], ["O", 0.7259, 0.847, 0.6327], ["N", 0.7369, 0.4086, 0.7113], ["O", 0.1232, 0.9238, 0.7831], ["N", 0.5206, 0.8038, 0.8449], ["O", 0.7164, 0.623, 0.8397], ["La", 0.5167, 0.9418, 0.8043], ["B", 0.1508, 0.971, 0.8723], ["O", 0.4425, 0.9776, 0.9638], ["B", 0.5704, 0.2621, 0.8373], ["O", 0.8635, 0.1553, 0.7469], ["B", 0.3665, 0.6581, 0.7522], ["O", 0.1066, 0.2546, 0.6319], ["O", 0.4925, 0.3042, 0.6712], ["La", 0.8638, 0.7678, 0.8754], ["O", 0.3703, 0.6796, 0.9636], ["O", 0.4376, 0.7884, 0.7348], ["O", 0.6347, 0.3135, 0.96], ["O", 0.1168, 0.3349, 0.8786], ["B", 0.4445, 0.9222, 0.6605], ["B", 0.0085, 0.2814, 0.8976], ["O", 0.3057, 0.6877, 0.8756], ["O", 0.0335, 0.3362, 0.9243], ["O", 0.369, 0.0223, 0.9204], ["O", 0.8057, 0.5383, 0.8952], ["N", 0.2747, 0.5344, 0.7395], ["O", 0.2147, 0.3401, 0.9629], ["O", 0.4962, 0.0096, 0.6372], ["O", 0.6038, 0.7494, 0.7101], ["N", 0.3034, 0.5767, 0.8326], ["N", 0.1293, 0.3666, 0.7002], ["B", 0.9817, 0.1302, 0.6346], ["B", 0.7001, 0.2407, 0.775], ["N", 0.2862, 0.609, 0.638], ["La", 0.0998, 0.6287, 0.848], ["B", 0.5553, 0.3753, 0.6464], ["O", 0.7103, 0.9229, 0.7654], ["O", 0.0257, 0.4734, 0.9607], ["B", 0.6332, 0.3841, 0.7322], ["O", 0.6241, 0.8389, 0.9639], ["La", 0.2799, 0.3059, 0.6683], ["B", 0.1332, 0.9926, 0.6352], ["B", 0.3397, 0.4141, 0.9499], ["O", 0.5092, 0.246, 0.7308], ["B", 0.388, 0.6943, 0.8531], ["La", 0.2278, 0.5798, 0.9197], ["O", 0.3014, 0.1414, 0.7962], ["B", 0.7541, 0.0287, 0.7448], ["O", 0.4693, 0.8113, 0.6634], ["B", 0.9347, 0.3456, 0.9441], ["O", 0.0112, 0.6936, 0.8037], ["O", 0.8831, 0.1705, 0.8896], ["O", 0.0328, 0.5376, 0.6325], ["O", 0.9868, 0.9609, 0.7251], ["B", 0.0496, 0.9432, 0.7013], ["B", 0.0489, 0.7775, 0.7804], ["La", 0.0407, 0.3613, 0.7647], ["B", 0.6941, 0.272, 0.9388], ["O", 0.352, 0.0122, 0.7428], ["O", 0.2856, 0.0807, 0.879], ["B", 0.8497, 0.8528, 0.6343], ["N", 0.8269, 0.3677, 0.9261], ["O", 0.7798, 0.768, 0.7826], ["B", 0.6674, 0.8669, 0.8439], ["B", 0.0284, 0.4055, 0.7023], ["O", 0.1328, 0.8701, 0.6325], ["B", 0.8531, 0.8019, 0.9481], ["O", 0.4584, 0.5999, 0.6716], ["O", 0.1633, 0.0574, 0.6905], ["O", 0.3543, 0.4482, 0.9217], ["N", 0.5515, 0.3713, 0.8393], ["O", 0.8658, 0.4512, 0.8336], ["La", 0.886, 0.5893, 0.6638], ["B", 0.4041, 0.6735, 0.6576], ["La", 0.7371, 0.9814, 0.9195], ["O", 0.1451, 0.6496, 0.6739], ["B", 0.2461, 0.9953, 0.7987], ["O", 0.1637, 0.2381, 0.7801], ["N", 0.3849, 0.6881, 0.7819], ["B", 0.5836, 0.6565, 0.6873], ["O", 0.9767, 0.3268, 0.8165], ["N", 0.8113, 0.3464, 0.7865], ["N", 0.989, 0.9923, 0.6341], ["O", 0.5875, 0.1587, 0.8338], ["O", 0.6845, 0.6257, 0.6848], ["O", 0.406, 0.9633, 0.684], ["B", 0.3768, 0.1238, 0.9024], ["B", 0.481, 0.1242, 0.7463], ["La", 0.6258, 0.5042, 0.9265], ["O", 0.7514, 0.9056, 0.8683], ["O", 0.8608, 0.1319, 0.6331], ["O", 0.4555, 0.2617, 0.906], ["O", 0.5556, 0.5284, 0.8769], ["N", 0.5843, 0.1327, 0.7657], ["O", 0.3287, 0.363, 0.7185], ["B", 0.8678, 0.4193, 0.7116], ["O", 0.254, 0.1191, 0.6321], ["B", 0.5639, 0.8396, 0.7214], ["O", 0.4661, 0.4656, 0.9646], ["B", 0.4955, 0.7726, 0.9502], ["La", 0.2068, 0.7738, 0.7155], ["B", 0.4739, 0.0443, 0.9388], ["La", 0.811, 0.7254, 0.7315], ["B", 0.2184, 0.204, 0.8027], ["O", 0.6621, 0.9812, 0.7211], ["O", 0.6129, 0.1321, 0.9296], ["O", 0.4827, 0.432, 0.6327], ["N", 0.0011, 0.4823, 0.725], ["B", 0.8835, 0.4819, 0.9054], ["O", 0.3054, 0.9329, 0.812], ["N", 0.743, 0.9245, 0.8168], ["O", 0.0106, 0.7256, 0.7536], ["B", 0.8804, 0.3688, 0.8145], ["O", 0.1134, 0.8351, 0.8691], ["O", 0.6464, 0.4779, 0.7521], ["O", 0.0504, 0.0089, 0.8703], ["B", 0.7496, 0.87, 0.7897], ["O", 0.8983, 0.3578, 0.6861], ["O", 0.8542, 0.2114, 0.96], ["N", 0.6804, 0.3755, 0.6374], ["O", 0.4941, 0.7968, 0.9224], ["B", 0.1574, 0.5995, 0.6482], ["O", 0.1931, 0.2198, 0.8298]]}, "structure_after_r2scan": {"lattice_angstrom": [[9.567, 5.524, 0.0], [-9.567, 5.524, 0.0], [0.0, 0.0, 47.136]], "sites_fractional": [["Ga", 0.0048, 0.5046, 0.5946], ["Ga", 0.1656, 0.8373, 0.5952], ["Ga", 0.999, 0.9995, 0.5897], ["Ga", 0.1618, 0.3275, 0.5945], ["Ga", 0.3275, 0.6582, 0.5983], ["Ga", 0.3299, 0.1635, 0.5947], ["Ga", 0.4995, 0.4909, 0.5952], ["Ga", 0.6694, 0.8333, 0.5956], ["Ga", 0.5013, 0.0018, 0.5975], ["Ga", 0.6715, 0.3398, 0.5988], ["Ga", 0.8339, 0.6698, 0.5933], ["Ga", 0.834, 0.1645, 0.5952], ["N", 0.1716, 0.6727, 0.5819], ["N", 0.3362, 0.9997, 0.5819], ["N", 0.1664, 0.1666, 0.5793], ["N", 0.3321, 0.4948, 0.5828], ["N", 0.4984, 0.8301, 0.5847], ["N", 0.4999, 0.3259, 0.5814], ["N", 0.6623, 0.6621, 0.5817], ["N", 0.8309, 0.9989, 0.5794], ["N", 0.6689, 0.1692, 0.5838], ["N", 0.8372, 0.5037, 0.582], ["N", 0.0001, 0.8332, 0.5791], ["N", 0.9992, 0.3351, 0.5816], ["Ga", 0.168, 0.6681, 0.5406], ["Ga", 0.3341, 0.0001, 0.5406], ["Ga", 0.1677, 0.1676, 0.5389], ["Ga", 0.3334, 0.4996, 0.5409], ["Ga", 0.4993, 0.8329, 0.5417], ["Ga", 0.5003, 0.3319, 0.5405], ["Ga", 0.6657, 0.666, 0.5402], ["Ga", 0.8323, 1.0, 0.539], ["Ga", 0.6667, 0.1675, 0.5415], ["Ga", 0.8334, 0.4998, 0.5405], ["Ga", 0.0004, 0.8327, 0.5388], ["Ga", 0.9997, 0.3335, 0.5402], ["N", 0.0, 0.5, 0.5266], ["N", 0.1667, 0.8333, 0.5266], ["N", 0.0, 0.0, 0.5266], ["N", 0.1667, 0.3333, 0.5266], ["N", 0.3333, 0.6667, 0.5266], ["N", 0.3333, 0.1667, 0.5266], ["N", 0.5, 0.5, 0.5266], ["N", 0.6667, 0.8333, 0.5266], ["N", 0.5, 0.0, 0.5266], ["N", 0.6667, 0.3333, 0.5266], ["N", 0.8333, 0.6667, 0.5266], ["N", 0.8333, 0.1667, 0.5266], ["Ga", 0.0, 0.5, 0.485], ["Ga", 0.1667, 0.8333, 0.485], ["Ga", 0.0, 0.0, 0.485], ["Ga", 0.1667, 0.3333, 0.485], ["Ga", 0.3333, 0.6667, 0.485], ["Ga", 0.3333, 0.1667, 0.485], ["Ga", 0.5, 0.5, 0.485], ["Ga", 0.6667, 0.8333, 0.485], ["Ga", 0.5, 0.0, 0.485], ["Ga", 0.6667, 0.3333, 0.485], ["Ga", 0.8333, 0.6667, 0.485], ["Ga", 0.8333, 0.1667, 0.485], ["N", 0.1667, 0.6667, 0.4715], ["N", 0.3333, 1.0, 0.4715], ["N", 0.1667, 0.1667, 0.4715], ["N", 0.3333, 0.5, 0.4715], ["N", 0.5, 0.8333, 0.4715], ["N", 0.5, 0.3333, 0.4715], ["N", 0.6667, 0.6667, 0.4715], ["N", 0.8333, 1.0, 0.4715], ["N", 0.6667, 0.1667, 0.4715], ["N", 0.8333, 0.5, 0.4715], ["N", 0.0, 0.8333, 0.4715], ["N", 1.0, 0.3333, 0.4715], ["Ga", 0.1667, 0.6667, 0.4299], ["Ga", 0.3333, 1.0, 0.4299], ["Ga", 0.1667, 0.1667, 0.4299], ["Ga", 0.3333, 0.5, 0.4299], ["Ga", 0.5, 0.8333, 0.4299], ["Ga", 0.5, 0.3333, 0.4299], ["Ga", 0.6667, 0.6667, 0.4299], ["Ga", 0.8333, 1.0, 0.4299], ["Ga", 0.6667, 0.1667, 0.4299], ["Ga", 0.8333, 0.5, 0.4299], ["Ga", 0.0, 0.8333, 0.4299], ["Ga", 1.0, 0.3333, 0.4299], ["N", 0.0, 0.5, 0.4164], ["N", 0.1667, 0.8333, 0.4164], ["N", 0.0, 0.0, 0.4164], ["N", 0.1667, 0.3333, 0.4164], ["N", 0.3333, 0.6667, 0.4164], ["N", 0.3333, 0.1667, 0.4164], ["N", 0.5, 0.5, 0.4164], ["N", 0.6667, 0.8333, 0.4164], ["N", 0.5, 0.0, 0.4164], ["N", 0.6667, 0.3333, 0.4164], ["N", 0.8333, 0.6667, 0.4164], ["N", 0.8333, 0.1667, 0.4164], ["Ga", 0.0, 0.5, 0.3748], ["Ga", 0.1667, 0.8333, 0.3748], ["Ga", 0.0, 0.0, 0.3748], ["Ga", 0.1667, 0.3333, 0.3748], ["Ga", 0.3333, 0.6667, 0.3748], ["Ga", 0.3333, 0.1667, 0.3748], ["Ga", 0.5, 0.5, 0.3748], ["Ga", 0.6667, 0.8333, 0.3748], ["Ga", 0.5, 0.0, 0.3748], ["Ga", 0.6667, 0.3333, 0.3748], ["Ga", 0.8333, 0.6667, 0.3748], ["Ga", 0.8333, 0.1667, 0.3748], ["N", 0.1667, 0.6667, 0.3613], ["N", 0.3333, 1.0, 0.3613], ["N", 0.1667, 0.1667, 0.3613], ["N", 0.3333, 0.5, 0.3613], ["N", 0.5, 0.8333, 0.3613], ["N", 0.5, 0.3333, 0.3613], ["N", 0.6667, 0.6667, 0.3613], ["N", 0.8333, 1.0, 0.3613], ["N", 0.6667, 0.1667, 0.3613], ["N", 0.8333, 0.5, 0.3613], ["N", 0.0, 0.8333, 0.3613], ["N", 1.0, 0.3333, 0.3613], ["H", 0.3333, 1.0, 0.3396], ["H", 0.1667, 0.1667, 0.3396], ["H", 0.3333, 0.5, 0.3396], ["H", 0.5, 0.8333, 0.3396], ["H", 0.6667, 0.6667, 0.3396], ["H", 0.6667, 0.1667, 0.3396], ["H", 0.8333, 0.5, 0.3396], ["H", 0.0, 0.8333, 0.3396], ["H", 1.0, 0.3333, 0.3396], ["Ga", 0.0015, 0.4966, 0.9979], ["Ga", 0.1651, 0.8334, 0.0067], ["Ga", 0.9902, 0.9917, 0.9974], ["Ga", 0.1715, 0.337, 0.9991], ["Ga", 0.3389, 0.6704, 0.0014], ["Ga", 0.3315, 0.1688, 0.0063], ["Ga", 0.4986, 0.5022, 0.0022], ["Ga", 0.6637, 0.8355, 0.0006], ["Ga", 0.5019, 0.0025, 0.9999], ["Ga", 0.6676, 0.3333, 0.9984], ["Ga", 0.8316, 0.6653, 0.9971], ["Ga", 0.8403, 0.1751, 0.9974], ["N", 0.1674, 0.6668, 0.0129], ["N", 0.333, 0.0019, 0.0145], ["N", 0.1598, 0.1608, 0.0125], ["N", 0.3328, 0.5025, 0.0151], ["N", 0.499, 0.8387, 0.0152], ["N", 0.5013, 0.3332, 0.014], ["N", 0.6656, 0.6689, 0.014], ["N", 0.8323, 0.004, 0.0126], ["N", 0.6689, 0.1684, 0.0126], ["N", 0.8347, 0.4994, 0.0122], ["N", 0.9987, 0.8327, 0.0139], ["N", 0.0058, 0.3345, 0.0138], ["Ga", 0.1662, 0.6641, 0.0553], ["Ga", 0.3348, 0.0002, 0.0565], ["Ga", 0.1631, 0.1656, 0.0549], ["Ga", 0.3328, 0.5, 0.0556], ["Ga", 0.5004, 0.8341, 0.0556], ["Ga", 0.5025, 0.335, 0.0558], ["Ga", 0.6671, 0.6677, 0.0548], ["Ga", 0.8329, 0.0014, 0.0541], ["Ga", 0.6681, 0.1673, 0.0542], ["Ga", 0.8339, 0.5004, 0.0538], ["Ga", 0.9974, 0.8332, 0.0553], ["Ga", 0.0004, 0.333, 0.0545], ["N", 0.0, 0.5, 0.0687], ["N", 0.1667, 0.8333, 0.0687], ["N", 0.0, 0.0, 0.0687], ["N", 0.1667, 0.3333, 0.0687], ["N", 0.3333, 0.6667, 0.0687], ["N", 0.3333, 0.1667, 0.0687], ["N", 0.5, 0.5, 0.0687], ["N", 0.6667, 0.8333, 0.0687], ["N", 0.5, 0.0, 0.0687], ["N", 0.6667, 0.3333, 0.0687], ["N", 0.8333, 0.6667, 0.0687], ["N", 0.8333, 0.1667, 0.0687], ["Ga", 0.0, 0.5, 0.1102], ["Ga", 0.1667, 0.8333, 0.1102], ["Ga", 0.0, 0.0, 0.1102], ["Ga", 0.1667, 0.3333, 0.1102], ["Ga", 0.3333, 0.6667, 0.1102], ["Ga", 0.3333, 0.1667, 0.1102], ["Ga", 0.5, 0.5, 0.1102], ["Ga", 0.6667, 0.8333, 0.1102], ["Ga", 0.5, 0.0, 0.1102], ["Ga", 0.6667, 0.3333, 0.1102], ["Ga", 0.8333, 0.6667, 0.1102], ["Ga", 0.8333, 0.1667, 0.1102], ["N", 0.1667, 0.6667, 0.1238], ["N", 0.3333, 1.0, 0.1238], ["N", 0.1667, 0.1667, 0.1238], ["N", 0.3333, 0.5, 0.1238], ["N", 0.5, 0.8333, 0.1238], ["N", 0.5, 0.3333, 0.1238], ["N", 0.6667, 0.6667, 0.1238], ["N", 0.8333, 1.0, 0.1238], ["N", 0.6667, 0.1667, 0.1238], ["N", 0.8333, 0.5, 0.1238], ["N", 0.0, 0.8333, 0.1238], ["N", 1.0, 0.3333, 0.1238], ["Ga", 0.1667, 0.6667, 0.1653], ["Ga", 0.3333, 1.0, 0.1653], ["Ga", 0.1667, 0.1667, 0.1653], ["Ga", 0.3333, 0.5, 0.1653], ["Ga", 0.5, 0.8333, 0.1653], ["Ga", 0.5, 0.3333, 0.1653], ["Ga", 0.6667, 0.6667, 0.1653], ["Ga", 0.8333, 1.0, 0.1653], ["Ga", 0.6667, 0.1667, 0.1653], ["Ga", 0.8333, 0.5, 0.1653], ["Ga", 0.0, 0.8333, 0.1653], ["Ga", 1.0, 0.3333, 0.1653], ["N", 0.0, 0.5, 0.1789], ["N", 0.1667, 0.8333, 0.1789], ["N", 0.0, 0.0, 0.1789], ["N", 0.1667, 0.3333, 0.1789], ["N", 0.3333, 0.6667, 0.1789], ["N", 0.3333, 0.1667, 0.1789], ["N", 0.5, 0.5, 0.1789], ["N", 0.6667, 0.8333, 0.1789], ["N", 0.5, 0.0, 0.1789], ["N", 0.6667, 0.3333, 0.1789], ["N", 0.8333, 0.6667, 0.1789], ["N", 0.8333, 0.1667, 0.1789], ["Ga", 0.0, 0.5, 0.2204], ["Ga", 0.1667, 0.8333, 0.2204], ["Ga", 0.0, 0.0, 0.2204], ["Ga", 0.1667, 0.3333, 0.2204], ["Ga", 0.3333, 0.6667, 0.2204], ["Ga", 0.3333, 0.1667, 0.2204], ["Ga", 0.5, 0.5, 0.2204], ["Ga", 0.6667, 0.8333, 0.2204], ["Ga", 0.5, 0.0, 0.2204], ["Ga", 0.6667, 0.3333, 0.2204], ["Ga", 0.8333, 0.6667, 0.2204], ["Ga", 0.8333, 0.1667, 0.2204], ["N", 0.1667, 0.6667, 0.234], ["N", 0.3333, 1.0, 0.234], ["N", 0.1667, 0.1667, 0.234], ["N", 0.3333, 0.5, 0.234], ["N", 0.5, 0.8333, 0.234], ["N", 0.5, 0.3333, 0.234], ["N", 0.6667, 0.6667, 0.234], ["N", 0.8333, 1.0, 0.234], ["N", 0.6667, 0.1667, 0.234], ["N", 0.8333, 0.5, 0.234], ["N", 0.0, 0.8333, 0.234], ["N", 1.0, 0.3333, 0.234], ["H", 0.3333, 1.0, 0.2556], ["H", 0.1667, 0.1667, 0.2556], ["H", 0.3333, 0.5, 0.2556], ["H", 0.5, 0.8333, 0.2556], ["H", 0.6667, 0.6667, 0.2556], ["H", 0.6667, 0.1667, 0.2556], ["H", 0.8333, 0.5, 0.2556], ["H", 0.0, 0.8333, 0.2556], ["H", 1.0, 0.3333, 0.2556], ["O", 0.8607, 0.7337, 0.6314], ["N", 0.819, 0.6829, 0.9592], ["B", 0.3733, 0.6053, 0.8084], ["B", 0.2597, 0.46, 0.7177], ["La", 0.3448, 0.361, 0.8691], ["La", 0.7775, 0.5595, 0.7981], ["La", 0.6274, 0.2058, 0.6789], ["O", 0.017, 0.8196, 0.6944], ["B", 0.6343, 0.5299, 0.8527], ["O", 0.0322, 0.5548, 0.8949], ["La", 0.2459, 0.1637, 0.7404], ["La", 0.9675, 0.1499, 0.8428], ["O", 0.9453, 0.9504, 0.96], ["O", 0.8092, 0.8205, 0.9207], ["O", 0.7329, 0.8508, 0.6324], ["N", 0.7353, 0.4068, 0.7121], ["O", 0.1286, 0.9448, 0.7843], ["N", 0.5357, 0.8253, 0.8432], ["O", 0.7428, 0.6444, 0.84], ["La", 0.5178, 0.9509, 0.8024], ["B", 0.166, 0.9903, 0.8709], ["O", 0.4479, 0.9943, 0.9631], ["B", 0.5836, 0.2803, 0.8364], ["O", 0.8868, 0.1833, 0.7471], ["B", 0.3825, 0.6759, 0.7537], ["O", 0.1095, 0.2592, 0.6321], ["O", 0.4977, 0.3152, 0.6721], ["La", 0.8803, 0.786, 0.876], ["O", 0.3738, 0.69, 0.963], ["O", 0.4734, 0.8216, 0.7442], ["O", 0.6447, 0.3239, 0.9596], ["O", 0.1296, 0.3505, 0.8787], ["B", 0.4611, 0.9299, 0.6587], ["B", 0.0205, 0.2932, 0.8974], ["O", 0.3199, 0.6893, 0.8726], ["O", 0.0431, 0.3445, 0.9245], ["O", 0.3771, 0.0448, 0.9201], ["O", 0.8215, 0.5558, 0.8957], ["N", 0.291, 0.5831, 0.7337], ["O", 0.2253, 0.3395, 0.9626], ["O", 0.5025, 0.0263, 0.6367], ["O", 0.6013, 0.7701, 0.71], ["N", 0.3642, 0.568, 0.8356], ["N", 0.1388, 0.3904, 0.6992], ["B", 0.9856, 0.1338, 0.6348], ["B", 0.7218, 0.256, 0.7756], ["N", 0.2861, 0.6079, 0.6381], ["La", 0.1171, 0.6508, 0.847], ["B", 0.5587, 0.3823, 0.647], ["O", 0.7628, 0.9405, 0.7612], ["O", 0.035, 0.4803, 0.9609], ["B", 0.643, 0.4027, 0.7339], ["O", 0.6279, 0.8534, 0.9631], ["La", 0.2857, 0.3215, 0.6691], ["B", 0.1414, 0.0012, 0.6358], ["B", 0.3487, 0.4223, 0.9493], ["O", 0.5155, 0.2683, 0.7359], ["B", 0.4167, 0.6997, 0.8524], ["La", 0.2367, 0.5889, 0.9176], ["O", 0.3164, 0.1598, 0.7954], ["B", 0.7833, 0.0538, 0.7442], ["O", 0.4859, 0.8204, 0.6555], ["B", 0.9437, 0.3548, 0.9436], ["O", 0.0298, 0.7115, 0.8035], ["O", 0.8956, 0.1838, 0.8887], ["O", 0.0337, 0.5441, 0.6329], ["O", 0.0091, 0.9874, 0.7245], ["B", 0.0666, 0.9611, 0.7008], ["B", 0.0609, 0.7985, 0.7807], ["La", 0.0632, 0.3897, 0.7641], ["B", 0.7054, 0.2835, 0.9383], ["O", 0.3681, 0.0282, 0.744], ["O", 0.2994, 0.102, 0.8775], ["B", 0.8566, 0.857, 0.6346], ["N", 0.8383, 0.3796, 0.9256], ["O", 0.7966, 0.7798, 0.7852], ["B", 0.6829, 0.8878, 0.8413], ["B", 0.0334, 0.423, 0.7015], ["O", 0.1416, 0.8791, 0.6324], ["B", 0.861, 0.8165, 0.948], ["O", 0.4658, 0.6127, 0.672], ["O", 0.1789, 0.0734, 0.6888], ["O", 0.3626, 0.4604, 0.9214], ["N", 0.5731, 0.395, 0.8385], ["O", 0.8865, 0.4716, 0.834], ["La", 0.892, 0.6007, 0.6665], ["B", 0.4109, 0.6797, 0.6561], ["La", 0.736, 0.9912, 0.9155], ["O", 0.152, 0.6617, 0.6734], ["B", 0.256, 0.0136, 0.7984], ["O", 0.1883, 0.2668, 0.7787], ["N", 0.3769, 0.6625, 0.7837], ["B", 0.59, 0.6762, 0.6885], ["O", 0.0119, 0.3632, 0.8166], ["N", 0.833, 0.3618, 0.7872], ["N", 0.9949, 0.9975, 0.6343], ["O", 0.5945, 0.1735, 0.8322], ["O", 0.6948, 0.6495, 0.687], ["O", 0.4295, 0.9599, 0.6844], ["B", 0.3888, 0.1454, 0.901], ["B", 0.4957, 0.1421, 0.7486], ["La", 0.6352, 0.517, 0.9251], ["O", 0.7671, 0.921, 0.8659], ["O", 0.8637, 0.1335, 0.6328], ["O", 0.4713, 0.2828, 0.9044], ["O", 0.5792, 0.5524, 0.8767], ["N", 0.6054, 0.1493, 0.7658], ["O", 0.3346, 0.389, 0.7196], ["B", 0.8695, 0.427, 0.7119], ["O", 0.2606, 0.1284, 0.632], ["B", 0.5804, 0.8654, 0.7247], ["O", 0.4757, 0.4772, 0.964], ["B", 0.4984, 0.7864, 0.9497], ["La", 0.2154, 0.7728, 0.7171], ["B", 0.4813, 0.062, 0.9381], ["La", 0.8228, 0.762, 0.7334], ["B", 0.2361, 0.2258, 0.8014], ["O", 0.6812, 0.006, 0.7223], ["O", 0.6208, 0.1446, 0.9288], ["O", 0.4848, 0.4378, 0.6328], ["N", 0.0062, 0.5021, 0.7239], ["B", 0.8961, 0.4951, 0.9052], ["O", 0.313, 0.9465, 0.8111], ["N", 0.7563, 0.9508, 0.8141], ["O", 0.0239, 0.7493, 0.7538], ["B", 0.9059, 0.3929, 0.8146], ["O", 0.1298, 0.8532, 0.8691], ["O", 0.6683, 0.5087, 0.7515], ["O", 0.0635, 0.0244, 0.8677], ["B", 0.775, 0.8906, 0.789], ["O", 0.9, 0.3663, 0.6863], ["O", 0.8582, 0.2191, 0.9595], ["N", 0.6831, 0.3822, 0.6378], ["O", 0.4938, 0.8116, 0.922], ["B", 0.1597, 0.6045, 0.6483], ["O", 0.2062, 0.2373, 0.8284]]}, "definitions": "The barrier for holes is the channel's valence edge less the insulator's, and that for electrons is the insulator's conduction edge less the channel's. By our own rule, the glass's valence edge passes over one filled level for every 20 anions, which in oxides usually puts it 0.2 to 0.7 eV under the highest, and with nitrogen can put it further. Its conduction edge passes over up to as many empty levels that are spread over fewer than ten atoms.", "notes_on_the_results": {"known_limit": "Against 12 measured cases on GaN and SiC, ten of this method's conduction edges were within about 0.8 eV, as often high as low. MgO's was about 3 eV too low, and that of an oxide of Al and Ti 1.5 eV too high. So a change in the barrier for electrons between insulators was no better than predicting none. "}, "run_times": ["r²SCAN and HSE06 on the channel's crystal (4 atoms): 11 s on 16 vCPUs (Intel Xeon).", "melt, quench and vibrations of the glass with PET-MAD, 6 runs (118 atoms): 1,949 to 2,752 s each on 4 vCPUs (AMD EPYC).", "r²SCAN relaxation of the glass in the DFT code, 6 runs (118 atoms): 294 to 1,319 s each on 16 vCPUs (AMD EPYC, Intel Xeon).", "levels of the glass in the DFT code, once with HSE06 and twice with dielectric-dependent PBE0, 6 runs (118 atoms): 218 to 695 s each on 16 vCPUs (AMD EPYC, Intel Xeon).", "melt and quench of the insulator on the channel with PET-MAD, 10 runs (304 atoms): 1,348 to 1,981 s each on 16 vCPUs (AMD EPYC).", "r²SCAN relaxation of the stack in the DFT code, 10 runs (394 atoms): 494 to 1,292 s each on 16 vCPUs (AMD EPYC, Intel Xeon)."]}